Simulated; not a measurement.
{"formula": "Ni6AgAl", "space_group": "P4/mmm", "property": "relaxed structure and formation energy", "method": {"name": "r²SCAN", "program": "dft", "known_error": "On magnetic metals in our tests, it missed measured formation enthalpies by 0.08 eV per atom and volumes by 2% on average. Its competing phases and elements may have used any of our builds. Put on one zero, their energies agreed within 0.13 meV per atom in nine of ten, but about one magnetic run in fifty ended in another state."}, "notes": ["A learned potential took the relaxation's first steps, and DFT finished it. No distortion of lower symmetry was looked for, except any that an order of spins or orbitals brings, so the crystal may be unstable against one.", "The hull is built from a list of measured and predicted phases of these elements, in the same method. Most of those were relaxed by a learned potential and then loosely by DFT, which in a few left the potential's cell as it was.", "In our tests the cohesive energies of 22 transition metals missed by 0.4 eV per atom on average, and a compound carries its elements' errors in proportion.", "The states at the Fermi level are averaged over about 0.1 eV.", "A label such as Ni1 counts that element's sites, in the structure's order.", "The formation energy is relative to ferromagnetic fcc Ni, fcc Ag and fcc Al.", "Our list of phases has no other structure of this formula, so none was compared.", "r²SCAN can give a metal moments that are too large, or that the real one lacks, and can choose the wrong order."], "structure": {"cell": {"a": 3.591, "c": 7.177}, "sites": [["Ni", "1a", 0, 0, 0], ["Ni", "1b", 0, 0, 0.5], ["Ni", "4i", 0, 0.5, 0.2612], ["Ag", "1c", 0.5, 0.5, 0], ["Al", "1d", 0.5, 0.5, 0.5]], "relaxed_in": "r²SCAN", "before_relaxation": {"source": "a guess, made by putting other elements into a known structure and scaling its cell", "space_group": "P4/mmm", "cell": {"a": 3.592, "c": 7.189}, "sites": [["Ni", "1a", 0, 0, 0], ["Ni", "1b", 0, 0, 0.5], ["Ni", "4i", 0, 0.5, 0.2494], ["Ag", "1c", 0.5, 0.5, 0], ["Al", "1d", 0.5, 0.5, 0.5]]}}, "values": {"formation_energy_eV_per_atom": -0.061, "energy_above_hull_meV_per_atom": 151, "cohesive_energy_eV_per_atom": 4.36, "band_gap_eV": 0.0, "states_at_fermi_level_per_eV_per_atom": 0.71, "unenhanced_sommerfeld_coefficient_mJ_per_K2_per_mol_of_atoms": 1.68, "density_g_per_cm3": 8.74, "volume_Å3_per_atom": 11.57, "magnetic_order": "ferromagnetic", "kind_of_order_is_decided_in_this_method": true, "net_moment_μB_per_formula_unit": 2.88, "dimensions_of_bonding": 3, "is_polar": false, "nearest_neighbours_Å": {"Ni–Al": 2.48, "Ni–Ni": 2.48, "Ni–Ag": 2.54}, "neighbours": {"Ni1": "4 Ag at 2.54 Å and 8 Ni at 2.60 Å [cuboctahedron]", "Ni2": "8 Ni at 2.48 Å and 4 Al at 2.54 Å [cuboctahedron]", "Ni3": "8 Ni (2 at 2.48, 4 at 2.54 and 2 at 2.60 Å), 2 Al at 2.48 Å and 2 Ag at 2.60 Å [cuboctahedron]", "Ag": "12 Ni (4 at 2.54 and 8 at 2.60 Å) [cuboctahedron]", "Al": "12 Ni (8 at 2.48 and 4 at 2.54 Å) [cuboctahedron]"}, "shortest_distances_of_other_pairs_Å": {"Ag–Al": 3.59, "Ag–Ag": 3.59, "Al–Al": 3.59}, "lowest_mixture_of_other_formulas": [{"formula": "Ni3Al", "space_group": "Pm-3m", "share_of_atoms": 0.5, "formation_energy_eV_per_atom": -0.424, "structure_is_from": "the Materials Project"}, {"formula": "Ni", "share_of_atoms": 0.375}, {"formula": "Ag", "share_of_atoms": 0.125}], "energy_above_that_mixture_meV_per_atom": 151}, "run_times": {"relaxation_and_ground_state": ["The learned potential PET-OMat, first guess at the structure, which DFT may not use (8 atoms): 8 s on 4 vCPUs (AMD EPYC).", "r²SCAN single point, 10 runs (8 atoms): from 7 s (486 k-points, light settings) to 27 s (968 k-points, spin-polarised) on 4 vCPUs (AMD EPYC), summing to 2.4 min.", "r²SCAN single point, 2 runs (16 atoms, spin-polarised): 38 s (243 k-points, light settings) and 79 s (490 k-points) on 16 vCPUs (AMD EPYC).", "r²SCAN relaxation (8 atoms, 400 k-points, spin-polarised, 5 steps): 11 s on 16 vCPUs (AMD EPYC).", "r²SCAN single point (8 atoms, 486 k-points, spin-polarised, light settings): 3.7 min on 4 vCPUs (AMD EPYC).", "r²SCAN single point, 6 runs (16 atoms, spin-polarised, light settings): from 56 s to 3.0 min (both of those: 256 k-points) on 16 vCPUs (AMD EPYC), summing to 9.3 min.", "r²SCAN single point (16 atoms, 490 k-points, spin-polarised): 11 min on 32 vCPUs (Intel Xeon).", "r²SCAN single point, with its SCF unconverged (16 atoms, 490 k-points, spin-polarised): 6.5 min on 16 vCPUs (AMD EPYC).", "r²SCAN single point with band energies (8 atoms, 968 k-points, bands at 234 k-points, spin-polarised): 18 s on 16 vCPUs (AMD EPYC).", "Together these used 11 vCPU-hours."]}}